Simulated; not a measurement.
{"formula": "K4Y3ScS8", "space_group": "R-3m", "property": "electric field gradients and quadrupole couplings", "method": {"name": "r²SCAN+rVV10", "program": "dft", "known_error": "In our tests on 74 crystals, 83 quadrupole couplings of various elements lay typically 10% from the measured ones, and within 25% four times in five, though small ones can be far off."}, "notes": ["The gradients are for atoms at rest. Vzz is the tensor's principal value of largest size. A coupling is the size of eQVzz/h, for the isotope's tabulated quadrupole moment Q (Stone, IAEA, INDC(NDS)-0833, 2021). A site's number counts its element's sites in the structure's order.", "The remaining notes are on the crystal's structure and ground state.", "The gap in r²SCAN+rVV10 is typically 20 to 30% too narrow, by our tests."], "structure": {"cell": {"a": 7.947, "c": 21.774}, "sites": [["K", "3a", 0, 0, 0], ["K", "9e", 0.5, 0, 0], ["Y", "9d", 0.5, 0, 0.5], ["Sc", "3b", 0, 0, 0.5], ["S", "6c", 0, 0, 0.2353], ["S", "18h", 0.1612, 0.8388, 0.5668]], "relaxed_in": "r²SCAN+rVV10", "starting_structure": "a calculated one from the Alexandria database"}, "values": {"sites": {"K1": {"Vzz_1e21_V_per_m2": -1.75, "asymmetry": 0.0, "isotope": "39K", "quadrupole_coupling_size_MHz": 2.55, "highest_NQR_line_MHz": 1.28}, "K2": {"Vzz_1e21_V_per_m2": -2.15, "asymmetry": 0.15, "isotope": "39K", "quadrupole_coupling_size_MHz": 3.13, "highest_NQR_line_MHz": 1.57}, "Y": {"Vzz_1e21_V_per_m2": 2.29, "asymmetry": 0.24}, "Sc": {"Vzz_1e21_V_per_m2": 0.43, "asymmetry": 0.0, "Vzz_axis": "along c", "isotope": "45Sc", "quadrupole_coupling_size_MHz": 2.29, "highest_NQR_line_MHz": 0.491}, "S1": {"Vzz_1e21_V_per_m2": 0.36, "asymmetry": 0.0, "isotope": "33S", "quadrupole_coupling_size_MHz": 0.6, "highest_NQR_line_MHz": 0.3}, "S2": {"Vzz_1e21_V_per_m2": 1.84, "asymmetry": 0.07, "isotope": "33S", "quadrupole_coupling_size_MHz": 3.09, "highest_NQR_line_MHz": 1.54}}}, "ground_state": {"method": "r²SCAN+rVV10", "program": "dft", "energy_above_hull_meV_per_atom": 9, "magnetic_order": "none"}, "run_times": {"this_property": ["r²SCAN+rVV10 single point with electric field gradients (16 atoms, 100 k-points): 28 s on 4 vCPUs (Intel Xeon)."]}}